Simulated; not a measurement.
{"material": "amorphous SiO₂/largely crystalline HfO₂ with an oxide layer of La", "family": "dipole layers between amorphous silica and largely crystalline hafnia", "design": {"dopant": "La", "codopant": null, "share": 50}, "added_cations_1e14_per_cm2": {"La": 7.26}, "method": "Learned potentials made this structure. NEP89 quenched the two films, and PET-MAD relaxed them, and then, with every mass set to 25 u, melted the middle of the stack at 5000 K, held it at 3200 K for 4.5 ps, cooled it to 1400 K in 9 ps and then to 100 K, and relaxed it. r²SCAN at 500 eV (PAW, Γ point, dipole correction) then relaxed it for up to 12 steps, towards 0.12 eV/Å. Atoms tagged 0 stayed where the potentials put them, and those tagged 2 moved as one body. The undoped stacks' and crystalline oxides' values were calculated beforehand in the DFT code, with the same PAW files. A threshold shift is the vacuum step of a blank, which is the same stack with a layer of HfO₂, less this stack's.", "check_against_measurements": "This method missed its check: for six elements, differences between mean shifts were 0.32 V off, where 0.25 was allowed and predicting no change gives 0.44. That supports a large change's direction, and not its size. The other quantities are unchecked.", "limits": "There is no silicon channel, gate metal or fixed charge, and the layer was put at the interface by hand. The potentials have no explicit long-range electrostatics. PET-MAD's energies favour large dipoles more than r²SCAN's do, so it probably exaggerates differences between layers. The slab's free faces can set its gap. The melt's height is fixed by an assumed volume for each oxide, which the added thickness mostly repeats.", "note": "This is one small glass. Its step scatters from glass to glass by 0.6 to 1.2 V, depending on the layer, so only the mean of many is a prediction. A state's shares are as the DFT code divides it among the atoms, and another division would give other shares.", "zero_of_the_shifts": "The blank only adds HfO₂ to HfO₂, which should shift nothing, yet its vacuum step lies 0.26 ± 0.05 V from that of the stack with no layer, for an unknown cause. So the zero of these shifts is unsure by about that much, and those from the blank were mostly more negative than the measured ones.", "threshold_shift_of_all_cells_V": {"mean": -0.573, "standard_error": 0.06, "cells": 127, "mean_from_the_stack_with_no_layer": -0.309}, "r2SCAN": {"vacuum_step_hafnia_less_silica_eV": -1.058, "slab_gap_eV": 4.1, "highest_filled_state_shares": {"O": 0.94, "Si": 0.0, "Hf": 0.04, "La": 0.02}, "lowest_empty_state_shares": {"O": 0.27, "Si": 0.03, "Hf": 0.01, "La": 0.7}, "threshold_shift_V": -0.365, "largest_force_left_eV_per_angstrom": 0.085, "dopants": {"La": {"effective_coordination_number": 5.03, "oxygen_bond_angstrom": 2.426, "share_of_its_oxygens_on_Si": 0.56, "share_of_its_oxygens_on_Hf": 0.59}}, "Si_O_Si_bridges": 39, "oxygens_on_one_Si": 18, "O_O_bonds": 0}, "structure_from_the_learned_potentials": {"cell_angstrom": [10.5, 10.5, 30.0], "elements": "O O Si O O O O O O Si Si O Si Si Si O O O Si O O O Si O O O Si Si O O Si O O O Si O Si O O Si O O O O O Si O Si O Si Si O O Si Si Si O O O O O Si O O O O Si Si O O O O Hf Hf O Hf O O Hf O Hf O O Hf Hf O Hf O Hf O O O O O O Hf O O O O O Hf O Hf O O Hf Hf O O Hf O O O O O O O O O Hf O O O O Hf O O Hf Hf Hf O O Hf O Hf Hf O O O O O Hf O O La O O La O O O O La O O O La O La O La La La", "tags": "10000100011111010100010000011110100100011101110110011100100100010010101011121212111122212122221111112211112121212221212212112212111122222222112211111111111111111111", "positions_angstrom": [[4.931, 1.786, 13.205], [2.27, 1.735, 8.618], [4.449, 5.534, 6.42], [8.019, 7.15, 5.428], [8.524, 3.012, 6.652], [9.977, 6.533, 10.466], [5.318, 6.712, 5.68], [0.569, 9.319, 8.868], [6.514, 10.289, 7.918], [2.976, 0.829, 9.77], [1.864, 4.045, 12.287], [5.759, 8.568, 9.863], [9.059, 6.873, 11.761], [0.006, 5.661, 13.997], [6.81, 8.898, 8.735], [9.151, 8.334, 12.35], [5.598, 1.404, 6.055], [8.339, 9.075, 9.379], [6.651, 0.181, 6.32], [6.735, 7.722, 7.626], [9.37, 0.597, 8.071], [6.928, 1.845, 11.428], [8.494, 4.187, 7.765], [1.124, 5.967, 8.543], [9.398, 8.479, 7.119], [2.342, 7.92, 7.397], [1.857, 1.486, 7.03], [0.778, 1.076, 11.999], [4.356, 1.139, 10.587], [0.69, 10.338, 13.008], [5.212, 1.598, 14.835], [7.057, 4.287, 8.465], [9.397, 1.328, 14.401], [2.818, 5.676, 6.326], [5.484, 4.293, 8.81], [3.481, 4.111, 12.253], [4.62, 2.615, 6.553], [8.17, 0.663, 5.883], [8.886, 5.684, 7.349], [6.454, 6.342, 12.816], [10.024, 5.018, 15.38], [4.92, 6.419, 12.06], [1.88, 10.378, 6.798], [2.15, 7.122, 10.756], [1.881, 0.58, 10.914], [1.056, 6.133, 10.16], [4.791, 5.529, 8.016], [9.984, 0.584, 15.736], [5.877, 10.085, 12.206], [1.972, 9.331, 8.032], [1.638, 6.504, 7.077], [9.776, 1.345, 11.44], [9.438, 5.531, 12.763], [4.885, 4.761, 11.893], [9.27, 1.555, 6.748], [6.573, 7.714, 6.006], [1.187, 4.634, 10.927], [0.367, 1.914, 6.471], [4.869, 4.063, 5.82], [5.294, 4.313, 10.399], [4.868, 2.918, 8.154], [9.285, 6.987, 6.466], [3.149, 9.836, 9.024], [4.001, 0.96, 15.659], [9.59, 3.572, 8.793], [6.321, 9.27, 5.533], [5.517, 1.113, 11.824], [9.541, 9.507, 8.375], [1.422, 4.92, 13.591], [3.066, 2.214, 6.233], [1.342, 2.536, 12.512], [0.346, 6.641, 6.075], [4.741, 4.66, 20.445], [9.675, 1.683, 18.784], [9.958, 8.444, 20.497], [3.145, 0.692, 23.035], [6.664, 7.257, 14.072], [8.395, 9.783, 22.556], [0.1, 6.9, 19.309], [6.644, 7.378, 24.57], [1.547, 9.035, 17.402], [6.724, 0.587, 20.978], [0.97, 0.17, 18.561], [1.448, 8.842, 14.135], [10.144, 5.939, 23.046], [3.141, 4.565, 24.52], [8.398, 3.274, 24.143], [6.58, 5.521, 20.963], [4.896, 8.526, 24.14], [8.711, 6.212, 18.841], [1.396, 7.055, 22.754], [4.893, 1.81, 22.749], [4.895, 7.057, 22.752], [3.143, 9.816, 24.503], [3.329, 3.711, 16.915], [8.241, 9.558, 20.502], [0.297, 7.221, 14.176], [3.137, 0.124, 20.709], [2.252, 7.928, 15.818], [4.242, 6.208, 16.199], [10.143, 7.377, 24.569], [3.145, 5.938, 23.046], [3.395, 9.6, 17.513], [1.646, 4.176, 20.377], [0.085, 7.479, 17.373], [10.045, 0.552, 20.837], [6.644, 5.942, 23.043], [1.214, 9.856, 20.424], [10.149, 2.125, 24.563], [0.812, 2.732, 19.378], [8.395, 8.529, 24.141], [7.876, 2.014, 17.355], [8.4, 4.534, 22.563], [1.399, 1.809, 22.744], [1.39, 9.781, 22.556], [6.496, 8.66, 20.121], [6.647, 9.821, 24.512], [3.415, 3.191, 20.147], [4.9, 9.782, 22.557], [10.15, 4.567, 24.521], [5.236, 4.602, 16.714], [3.145, 2.122, 24.57], [5.5, 4.576, 18.644], [8.853, 9.962, 16.117], [4.89, 4.531, 22.564], [4.894, 3.274, 24.145], [10.323, 1.794, 16.786], [6.645, 4.568, 24.514], [5.179, 10.116, 20.253], [7.076, 0.156, 17.181], [8.354, 4.882, 20.315], [3.16, 5.73, 20.908], [8.393, 7.058, 22.752], [10.147, 0.69, 23.036], [6.645, 2.128, 24.566], [1.395, 8.525, 24.141], [6.645, 0.692, 23.038], [3.147, 7.375, 24.572], [10.144, 9.819, 24.511], [8.396, 1.809, 22.75], [10.254, 5.501, 20.889], [1.73, 8.239, 19.332], [1.398, 3.274, 24.142], [1.395, 4.53, 22.561], [0.872, 10.158, 15.665], [1.973, 5.496, 16.517], [1.428, 5.408, 18.796], [7.489, 6.464, 11.541], [8.194, 10.322, 12.897], [6.565, 8.688, 16.875], [6.196, 4.654, 12.899], [7.175, 5.173, 16.321], [5.708, 3.049, 15.42], [8.258, 7.183, 16.52], [8.472, 10.42, 18.738], [5.451, 0.536, 18.492], [6.532, 0.62, 15.108], [4.575, 8.569, 15.636], [8.596, 3.112, 19.675], [3.197, 1.542, 17.875], [3.265, 8.795, 13.479], [8.727, 3.274, 10.824], [8.244, 3.245, 15.563], [4.009, 8.532, 11.217]]}, "structure_after_r2SCAN": {"cell_angstrom": [10.5, 10.5, 30.0], "elements": "O O Si O O O O O O Si Si O Si Si Si O O O Si O O O Si O O O Si Si O O Si O O O Si O Si O O Si O O O O O Si O Si O Si Si O O Si Si Si O O O O O Si O O O O Si Si O O O O Hf Hf O Hf O O Hf O Hf O O Hf Hf O Hf O Hf O O O O O O Hf O O O O O Hf O Hf O O Hf Hf O O Hf O O O O O O O O O Hf O O O O Hf O O Hf Hf Hf O O Hf O Hf Hf O O O O O Hf O O La O O La O O O O La O O O La O La O La La La", "tags": "10000100011111010100010000011110100100011101110110011100100100010010101011121212111122212122221111112211112121212221212212112212111122222222112211111111111111111111", "positions_angstrom": [[4.83, 1.818, 13.099], [2.27, 1.735, 8.618], [4.449, 5.534, 6.42], [8.019, 7.15, 5.428], [8.524, 3.012, 6.652], [9.942, 6.551, 10.392], [5.318, 6.712, 5.68], [0.569, 9.319, 8.868], [6.514, 10.289, 7.918], [2.969, 0.828, 9.76], [1.818, 4.015, 12.247], [5.768, 8.56, 9.857], [8.988, 6.866, 11.66], [-0.084, 5.655, 13.868], [6.81, 8.898, 8.735], [9.067, 8.305, 12.293], [5.598, 1.404, 6.055], [8.337, 9.073, 9.37], [6.651, 0.181, 6.32], [6.735, 7.722, 7.626], [9.37, 0.597, 8.071], [6.894, 1.864, 11.419], [8.494, 4.187, 7.765], [1.124, 5.967, 8.543], [9.398, 8.479, 7.119], [2.342, 7.92, 7.397], [1.857, 1.486, 7.03], [0.712, 1.062, 11.896], [4.355, 1.163, 10.523], [0.535, 10.326, 12.894], [5.11, 1.614, 14.718], [7.057, 4.287, 8.465], [9.368, 1.471, 14.22], [2.818, 5.676, 6.326], [5.484, 4.293, 8.81], [3.431, 4.138, 12.271], [4.62, 2.615, 6.553], [8.17, 0.663, 5.883], [8.886, 5.684, 7.349], [6.428, 6.353, 12.713], [9.874, 5.126, 15.275], [4.876, 6.421, 12.008], [1.88, 10.378, 6.798], [2.09, 7.16, 10.754], [1.88, 0.538, 10.893], [1.027, 6.15, 10.152], [4.791, 5.529, 8.016], [9.955, 0.648, 15.515], [5.834, 10.1, 12.158], [1.972, 9.331, 8.032], [1.638, 6.504, 7.077], [9.747, 1.341, 11.281], [9.352, 5.494, 12.643], [4.84, 4.76, 11.88], [9.27, 1.555, 6.748], [6.573, 7.714, 6.006], [1.169, 4.653, 10.901], [0.367, 1.914, 6.471], [4.869, 4.063, 5.82], [5.234, 4.303, 10.386], [4.868, 2.918, 8.154], [9.285, 6.987, 6.466], [3.149, 9.836, 9.024], [3.866, 1.03, 15.528], [9.59, 3.572, 8.793], [6.321, 9.27, 5.533], [5.486, 1.124, 11.77], [9.541, 9.507, 8.375], [1.307, 4.822, 13.571], [3.066, 2.214, 6.233], [1.305, 2.504, 12.424], [0.346, 6.641, 6.075], [4.688, 4.645, 20.208], [9.629, 1.636, 18.609], [9.9, 8.398, 20.285], [3.094, 0.616, 22.804], [6.678, 7.298, 13.94], [8.344, 9.708, 22.325], [0.038, 6.874, 19.076], [6.593, 7.302, 24.339], [1.503, 9.054, 17.22], [6.673, 0.504, 20.738], [0.919, 0.166, 18.379], [1.391, 8.861, 13.979], [10.094, 5.863, 22.815], [3.09, 4.489, 24.289], [8.347, 3.199, 23.912], [6.536, 5.472, 20.739], [4.845, 8.45, 23.91], [8.671, 6.153, 18.614], [1.345, 6.98, 22.523], [4.843, 1.734, 22.519], [4.844, 6.982, 22.521], [3.092, 9.74, 24.272], [3.248, 3.759, 16.701], [8.177, 9.496, 20.269], [0.322, 7.189, 13.951], [3.084, 0.082, 20.492], [2.2, 7.964, 15.642], [4.176, 6.238, 15.903], [10.092, 7.302, 24.338], [3.094, 5.863, 22.816], [3.36, 9.581, 17.388], [1.583, 4.17, 20.142], [0.014, 7.527, 17.17], [9.98, 0.505, 20.616], [6.593, 5.866, 22.812], [1.16, 9.806, 20.217], [10.098, 2.049, 24.332], [0.776, 2.708, 19.16], [8.344, 8.453, 23.91], [7.847, 1.989, 17.222], [8.349, 4.458, 22.332], [1.348, 1.733, 22.513], [1.34, 9.705, 22.325], [6.443, 8.605, 19.858], [6.596, 9.745, 24.282], [3.36, 3.184, 19.88], [4.849, 9.706, 22.326], [10.099, 4.492, 24.29], [5.141, 4.644, 16.479], [3.094, 2.046, 24.339], [5.399, 4.652, 18.403], [8.785, 10.027, 15.779], [4.84, 4.456, 22.333], [4.843, 3.199, 23.914], [10.283, 1.805, 16.618], [6.594, 4.492, 24.284], [5.115, 10.054, 19.993], [7.035, 0.149, 17.004], [8.312, 4.84, 20.105], [3.108, 5.699, 20.678], [8.343, 6.982, 22.521], [10.096, 0.614, 22.806], [6.594, 2.052, 24.335], [1.344, 8.449, 23.91], [6.594, 0.616, 22.807], [3.096, 7.3, 24.341], [10.093, 9.743, 24.28], [8.345, 1.733, 22.519], [10.216, 5.457, 20.664], [1.678, 8.211, 19.125], [1.347, 3.198, 23.911], [1.344, 4.454, 22.33], [0.833, 10.202, 15.497], [1.911, 5.542, 16.273], [1.364, 5.395, 18.559], [7.43, 6.444, 11.408], [8.131, 10.298, 12.879], [6.528, 8.694, 16.709], [6.173, 4.674, 12.857], [7.075, 5.205, 16.118], [5.666, 3.043, 15.286], [8.201, 7.168, 16.324], [8.471, 10.33, 18.491], [5.416, 0.545, 18.285], [6.39, 0.587, 14.974], [4.528, 8.609, 15.49], [8.555, 3.062, 19.521], [3.088, 1.605, 17.731], [3.208, 8.915, 13.35], [8.692, 3.276, 10.81], [8.183, 3.287, 15.467], [3.978, 8.547, 11.168]]}, "run_times": ["melt and quench of 2 cells with the learned potential PET-MAD, 64 runs (164 atoms): 2,375 to 5,383 s each on 4 vCPUs (AMD EPYC, Intel Xeon).", "r²SCAN relaxation, 128 runs (164 atoms): 133 to 978 s each on 16 vCPUs (AMD EPYC, Intel Xeon).", "HSE06 single point, 4 runs (164 atoms): 462 to 799 s each on 16 vCPUs (AMD EPYC, Intel Xeon)."]}